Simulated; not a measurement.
{"formula": "Rb2SrI3Br", "space_group": "Immm", "property": "band gap", "method": {"name": "HSE06, without phonons or spin–orbit coupling, but for the values that name the coupling", "program": "dft"}, "notes": ["The change that spin–orbit coupling makes to the gap is from HSE06 made self-consistent with it.", "Coordinates of k are in the reciprocal axes of the conventional cell."], "values": {"band_gap_eV": 4.58, "gap_type": "indirect", "valence_top_at": "zone-boundary point k = (0.5, 0.5, 0)", "conduction_bottom_at": "Γ", "least_direct_gap_eV": 4.65, "least_direct_gap_at": "Γ", "band_gap_with_spin_orbit_eV": 4.35, "gap_type_with_spin_orbit": "direct, or nearly so", "least_direct_gap_with_spin_orbit_eV": 4.35}, "structure": {"cell": {"a": 5.835, "b": 6.262, "c": 18.646}, "sites": [["Rb", "4i", 0, 0, 0.3633], ["Sr", "2a", 0, 0, 0], ["I", "2d", 0.5, 0, 0.5], ["I", "4i", 0, 0, 0.1727], ["Br", "2b", 0, 0.5, 0.5]], "relaxed_in": "r²SCAN+rVV10", "starting_structure": "a calculated one from the Alexandria database"}, "ground_state": {"method": "r²SCAN+rVV10", "program": "dft", "energy_above_hull_meV_per_atom": 77, "band_gap_eV": 4.13, "band_gap_with_spin_orbit_eV": 3.92, "magnetic_order": "none"}, "notes_on_the_results": {"on_the_method": {"known_error": "In our tests on ten ionic halides to which it gave 4 to 6 eV, HSE06 was 1.1 to 2.6 eV narrower than the measured band gap."}}, "run_times": {"this_property": ["HSE06 single point with band energies, 2 runs (7 atoms, 15 k-points): 10 s (bands at 1 k-point) and 16 s (bands at 6 k-points) on 16 vCPUs (Intel Xeon).", "HSE06+SOC single point with band energies (7 atoms, 15 k-points, bands at 1 k-point): 46 s on 16 vCPUs (Intel Xeon).", "Together these used 19 vCPU-minutes."]}}